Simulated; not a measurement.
{"formula": "BiGaSeO6", "space_group": "P-31c", "property": "lattice thermal conductivity", "of": {"temperature_K": 600}, "method": {"name": "the phonons' Boltzmann equation with three-phonon, four-phonon and isotope scattering, and wave-like tunnelling between branches, on forces from r²SCAN", "program": "The DFT code, phono3py 4.13 and FourPhonon 1.3, with our own scripts for the force constants", "known_error": "In our test of r²SCAN near 300 K on 7 crystals with such strongly damped phonons, it was typically a factor of 1.4 from the measured value, and mostly too low."}, "notes": ["The crystal is taken as perfectly ordered, and any mixing of its elements on one kind of site, as in a solid solution, would usually lower the conductivity, and greatly if their masses differ widely.", "The conductivity is a mean over directions, for the perfect lattice as it is at 0 K, whether or not that survives to this temperature.", "The force constants were fitted to the forces in 78 randomly displaced supercells, with Born charges found by perturbation theory with r²SCAN.", "The strongest bonds set the cubic forces' share, which says little of a loosely held atom.", "The carriers' medians are weighted by the heat that each mode carries, and that of the free path needn't be the product of the other two. These medians follow whichever modes still carry the heat, so more scattering can raise them.", "Branches are counted from the lowest at each wavevector.", "The phonons' mesh has 405 wavevectors, and a listed mode's share of the heat is that of all its equivalent wavevectors together. The modes nearest Γ also stand for the longer waves that the mesh misses, so their shares, and those of the lowest frequencies, depend on the mesh.", "Tunnelling between branches is in the conductivity, and is left out of the shares of the heat and of the medians.", "Wavevectors q are in the reciprocal axes of the conventional cell.", "The vibrations are calculated without spin–orbit coupling, which can shift them with such heavy atoms.", "The remaining notes are on the crystal's structure and ground state.", "With spin–orbit coupling a gap in r²SCAN is usually too narrow, so it needn't be nearer the real one than the gap without."], "caution": "Some of these results are doubtful; see the notes after them.", "values": {"conductivity_W_per_m_K": 2.8, "conductivity_by_axis_W_per_m_K": {"a": 3.0, "b": 3.0, "c": 2.4}, "isotopically_pure_conductivity_W_per_m_K": 2.8, "conductivity_in_100_nm_grains_W_per_m_K": 2.4, "conductivity_by_axis_within_one_100_nm_grain_W_per_m_K": {"a": 2.6, "b": 2.6, "c": 2.0}, "frequency_below_which_heat_is_carried_in_100_nm_grains_cm-1": {"50%": 81, "90%": 374}, "percent_of_heat_by_the_lowest_three_branches_in_100_nm_grains": 47, "lattice_thermal_diffusivity_mm2_per_s": 0.87, "isochoric_heat_capacity_MJ_per_m3_K": 3.17, "heat_carriers": {"median_free_path_nm": 6.9, "median_speed_km_per_s": 2.4, "median_lifetime_ps": 3.5, "percent_of_heat_capacity_that_carries_half_the_heat": 1.5}, "frequency_below_which_heat_is_carried_cm-1": {"50%": 63, "90%": 322}, "percent_of_heat_by_frequency_cm-1": {"0 to 100": 63, "100 to 200": 20, "200 to 300": 7, "300 to 400": 3, "400 to 500": 2, "500 to 600": 3, "over 600": 3}, "percent_of_heat_by_branch": {"1": 20, "2": 18, "3": 17, "4": 1, "5": 4, "6": 2, "7 to 54": 38}, "modes_that_carry_the_most_heat": [{"branch": 3, "at": "q = (1/9, 0, 0)", "equivalent_wavevectors": 6, "frequency_cm-1": 54, "speed_km_per_s": 5.8, "lifetime_ps": 8.0, "percent_of_heat": 6.9}, {"branch": 2, "at": "q = (1/9, 0, 1/5)", "equivalent_wavevectors": 12, "frequency_cm-1": 34, "speed_km_per_s": 3.5, "lifetime_ps": 12, "percent_of_heat": 6.2}, {"branch": 1, "at": "q = (1/9, 0, 1/5)", "equivalent_wavevectors": 12, "frequency_cm-1": 33, "speed_km_per_s": 2.8, "lifetime_ps": 18, "percent_of_heat": 5.8}, {"branch": 3, "at": "q = (1/9, 0, 1/5)", "equivalent_wavevectors": 12, "frequency_cm-1": 63, "speed_km_per_s": 4.9, "lifetime_ps": 4.4, "percent_of_heat": 4.5}, {"branch": 3, "at": "q = (0, 0, 1/5)", "equivalent_wavevectors": 2, "frequency_cm-1": 36, "speed_km_per_s": 5.2, "lifetime_ps": 18, "percent_of_heat": 3.5}, {"branch": 2, "at": "q = (1/9, 0, 0)", "equivalent_wavevectors": 6, "frequency_cm-1": 32, "speed_km_per_s": 3.4, "lifetime_ps": 10, "percent_of_heat": 3.1}, {"branch": 1, "at": "q = (1/9, 0, 0)", "equivalent_wavevectors": 6, "frequency_cm-1": 22, "speed_km_per_s": 2.3, "lifetime_ps": 22, "percent_of_heat": 3.0}, {"branch": 1, "at": "q = (1/9, 0, 2/5)", "equivalent_wavevectors": 12, "frequency_cm-1": 42, "speed_km_per_s": 2.3, "lifetime_ps": 9.5, "percent_of_heat": 1.7}], "heat_capacity_weighted_anharmonic_linewidth_percent_of_frequency": 4.0, "cubic_forces_at_classical_thermal_displacements_percent_of_harmonic": 17, "four_phonon_percent_of_heat_carrying_phonons_scattering": 12, "tunnelling_percent_of_conductivity": 23}, "structure": {"cell": {"a": 5.015, "c": 9.937}, "sites": [["Bi", "2b", 0, 0, 0], ["Ga", "2c", "1/3", "2/3", 0.25], ["Se", "2d", "2/3", "1/3", 0.25], ["O", "12i", 0.0238, 0.3875, 0.6459]], "relaxed_in": "r²SCAN", "starting_structure": "a calculated one from the Alexandria database"}, "ground_state": {"method": "r²SCAN", "program": "dft", "energy_above_hull_meV_per_atom": 58, "magnetic_order": "none"}, "notes_on_the_results": {"notes": ["The conductivity would be 12% higher without four-phonon scattering, and 1% lower in the relaxation-time approximation.", "Our own correction for the longest sound waves, which phono3py's mesh samples poorly, gives 10% of the conductivity.", "The grains' walls are taken to scatter every phonon. The conductivity in grains includes 0.63 W/(m K) of tunnelling, which was calculated again with the walls' scattering added to the modes' widths. The values by axis within one grain include tunnelling.", "Tunnelling isn't calculated again for the mean values without four-phonon scattering and with one isotope of each element, but is held at 0.63 W/(m K).", "By the fitted force constants, the lowest optical mode at Γ is 75 cm⁻¹, moving the atoms mostly perpendicular to c, with 99% of its kinetic energy on Bi; and the lowest mode of the waves that double the cell, at M, is 43 cm⁻¹, moving the atoms mostly perpendicular to c, with 66% of its kinetic energy on Bi, 14% on Ga and 13% on O. A mode can be low because its atoms are heavy, so these shares needn't show which atom is held most loosely.", "At 600 K its phonons are strongly damped. Heat then also shifts their frequencies, which is left out, and can change the value by a third or more.", "A separate calculation of its harmonic spectrum, by frozen waves, found no imaginary mode at its own wavevectors.", "The remaining notes are on the crystal's structure and ground state.", "Without spin–orbit coupling, a wide gap in r²SCAN of an oxide of Bi is typically within about 10% of the measured edge of absorption."]}, "run_times": {"this_property": ["Drawing of randomly displaced supercells: 2 s on 4 vCPUs (AMD EPYC).", "r²SCAN single point, 76 runs: from 5 s (54 atoms, 2×2×2 k-mesh) to 33 s (90 atoms, 4 k-points) on 16 vCPUs, summing to 17 min.", "r²SCAN single point, 6 runs (54 atoms, 6 k-points): 16 to 19 s each on 4 vCPUs (AMD EPYC), summing to 1.8 min.", "r²SCAN DFPT permittivity and Born charges with their ground state (18 atoms, 75 k-points, further k-points of its own for the field's response): 21 s on 16 vCPUs (AMD EPYC).", "phono3py and FourPhonon, phonon Boltzmann transport with three-phonon scattering and randomly sampled four-phonon processes, after a fit of force constants to given forces (18 atoms, 405 three-phonon q-points): 4.0 min on 16 vCPUs (AMD EPYC).", "Together these used 5.8 vCPU-hours."]}}